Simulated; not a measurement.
{"formula": "CaLaGa3S7", "space_group": "P2_1", "property": "piezoelectric response", "method": {"name": "r²SCAN, from the Berry phases and stresses of strained cells, the Born charges and the vibrations at Γ, at 0 K", "program": "dft", "known_error": "In our tests of r²SCAN on three crystals like wurtzite, d₃₃ was 2 to 20% from the measured one, and a soft crystal's coefficients, or those whose electrons' and atoms' parts largely cancel, can be much further off."}, "notes": ["The coefficients are the independent ones of one domain, in Voigt's notation, with x along a and y in the plane of a and b. e is for a held strain, and d for a free crystal. Both change sign in the inverted crystal.", "The remaining notes are on the crystal's structure and ground state.", "The gap in r²SCAN is typically 20 to 30% too narrow, by our tests."], "caution": "Some of these results are doubtful; see the notes after them.", "values": {"largest_longitudinal_e_C_per_m2": 0.49, "largest_longitudinal_d_pC_per_N": null, "largest_shear_d_pC_per_N": null, "size_of_hydrostatic_d_pC_per_N": 1.1, "largest_longitudinal_g_mV_m_per_N": 134, "largest_thickness_coupling_k2_percent": 2.7, "largest_shear_thickness_coupling_k2_percent": null, "largest_clamped_film_e31f_C_per_m2": 0.81, "largest_harvesting_figure_GPa": null, "e_C_per_m2": {"e14": 0.19, "e16": -0.23, "e21": -0.05, "e22": -0.08, "e23": -0.01, "e25": 0.11, "e34": -0.15, "e36": 0.53}, "d_pC_per_N": null, "elastic_constants_GPa": {"C11": 92.7, "C12": 28.0, "C13": 28.4, "C22": 90.2, "C23": 46.0, "C33": 89.2, "C44": 29.5, "C55": 20.3, "C66": 13.2, "C15": 0.6, "C25": 3.5, "C35": 0.9, "C46": 3.4}}, "structure": {"cell": {"a": 6.238, "b": 9.572, "c": 9.63, "beta": 88.98}, "sites": [["Ca", "2a", 0.0386, 0, 0.4218], ["La", "2a", -0.0022, 0.2984, 0.1021], ["Ga", "2a", 0.4534, 0.4969, 0.8986], ["Ga", "2a", 0.4632, 0.7924, 0.5996], ["Ga", "2a", 0.5077, 0.1473, 0.7578], ["S", "2a", 0.184, 0.292, 0.3908], ["S", "2a", 0.1927, 0.0032, 0.1079], ["S", "2a", 0.276, 0.9823, 0.683], ["S", "2a", 0.2497, 0.5739, 0.0856], ["S", "2a", 0.2729, 0.2959, 0.8565], ["S", "2a", 0.2773, 0.7439, 0.4042], ["S", "2a", 0.2954, 0.623, 0.7284]], "relaxed_in": "r²SCAN", "starting_structure": "a calculated one from the Materials Project"}, "ground_state": {"method": "r²SCAN", "program": "dft", "energy_above_hull_meV_per_atom": 13, "magnetic_order": "none"}, "notes_on_the_results": {"notes": ["Strain coefficients, for a free crystal, as calculated but too unsure to count: d₁₄ = 8.6, d₁₆ = −19.5, d₂₁ = −0.4, d₂₂ = −1.4, d₂₃ = 0.7, d₂₅ = 5.5, d₃₄ = −10.0 and d₃₆ = 42.8 pC/N.", "The longitudinal e is largest in size along (x, y, z) = (−0.60, −0.60, 0.53), at +0.49 C/m². Of that, +0.11 comes from the electrons with the atoms held, and +0.38 from the atoms' shifts, to which the vibration at 48 cm⁻¹ (47% Ca and 43% S, by kinetic energy) gives +0.35.", "A plate's most nearly longitudinal thickness vibration has a coupling k² of up to 2.7%, with the plate's normal along (x, y, z) = (−0.65, 0.61, 0.46). Along it, the static permittivity with the cell held is 12.6, and the stiffness against stretching is 73 GPa. A shear thickness vibration's k² is too unsure to count as a result, since a small error in the forces would change it by more than a quarter.", "In a film that its substrate holds in the plane, the transverse coefficient e₃₁,f, which is the charge on its faces for a stretch in the plane, is up to 0.81 C/m² in size, with the film's normal along (x, y, z) = (−0.53, 0.43, 0.73). With that normal, e₃₁,f is +0.81 C/m² for a stretch along (x, y, z) = (0.66, 0.75, 0.04), against +0.04 for one across that. Of the +0.81, +0.16 comes from the electrons with the atoms held, and +0.65 from the atoms' shifts, to which the vibration at 48 cm⁻¹ (47% Ca and 43% S, by kinetic energy) gives +0.74. Its square over the permittivity is too unsure to count as a result, since a small error in the forces would change that by more than a quarter.", "The strain coefficients d are too unsure to count one by one, since together they would change by more than a quarter with C₁₁, C₂₂, … C₆₆ each 1 GPa stiffer and the vibrations stiffer by their likely error. Most of that change comes from the vibrations, the lowest of which is at 48 cm⁻¹. So stiffened, the largest longitudinal d would be 12.1 pC/N and the largest shear coefficient would be 29.6 pC/N. A plate's largest voltage coefficient g is less sensitive, and is 134 mV m/N in size, with the field along (x, y, z) = (−0.64, −0.64, 0.42). The hydrostatic coefficient, which is the polarisation that an equal pressure on all sides gives, is less sensitive, and is 1.1 pC/N in size. For a field along the polar axis, in whichever sense gives the larger result, the least of the three principal strain coefficients is −2.7 pC/N.", "Those oversensitive figures came out as follows: the shear k² 14.1%, e₃₁,f²/ε 5.0 GPa, the largest longitudinal d 17.0 pC/N and the largest shear coefficient 43.2 pC/N."]}, "run_times": {"this_property": ["r²SCAN DFPT Γ-point phonons, permittivity and Born charges with their ground state (24 atoms, 24 k-points, further k-points of its own for the field's response): 3.7 min on 16 vCPUs (AMD EPYC).", "r²SCAN single point with Berry-phase polarisation, 5 runs (24 atoms, 36 k-points): 62 to 70 s each on 4 vCPUs (Intel Xeon), summing to 5.5 min.", "r²SCAN single point with Berry-phase polarisation, 4 runs (24 atoms, 36 k-points): 30 to 66 s each on 16 vCPUs (Intel Xeon), summing to 2.7 min.", "Together these used 2.1 vCPU-hours."]}}